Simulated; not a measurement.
{"formula": "Cd3ZnSe4", "space_group": "P-43m", "property": "pair of antisites", "of": {"defect": "Cd and Zn on each other's sites", "charge": 0}, "method": {"name": "r²SCAN+rVV10 supercell, relaxed in a fixed cell", "program": "dft", "known_error": "It wasn't checked against measurement; in seven tests a larger cell changed it by up to 0.34 eV, and may change it by more where the two atoms aren't neighbours or leave their sites."}, "notes": ["Two nearby atoms of unlike elements, from among Cd and Zn, were exchanged in a supercell of 64 atoms that repeats every 12.0 Å, and all atoms were relaxed in the fixed cell.", "Only the neutral defect was calculated, though in a crystal with a gap a charged one may cost less.", "The remaining notes are on the crystal's structure and ground state.", "The gap in r²SCAN+rVV10 is typically 20 to 30% too narrow, by our tests."], "structure": {"cell": {"a": 5.984}, "sites": [["Cd", "3c", 0, 0.5, 0.5], ["Zn", "1a", 0, 0, 0], ["Se", "4e", 0.2376, 0.2376, 0.2376]], "relaxed_in": "r²SCAN+rVV10", "starting_structure": "a calculated one from the Materials Project"}, "values": {"energy_to_exchange_two_nearby_atoms_eV": -0.01}, "ground_state": {"method": "r²SCAN+rVV10", "program": "dft", "energy_above_hull_meV_per_atom": 9, "magnetic_order": "none"}, "notes_on_the_results": {"notes": ["The pair is Cd–Zn (4.23 Å), whose exchange takes −0.01 eV. Since that is below zero, the crystal is lower with some atoms exchanged than in this order.", "The mean distance to the atoms that were nearest to each site goes from 2.64 to 2.46 Å with Zn on Cd's site (4 Se) and from 2.46 to 2.64 Å with Cd on Zn's site (4 Se).", "The crystal's gap in r²SCAN+rVV10 is 1.17 eV, and the swap leaves no level deep in it, and no free electrons or holes.", "A learned potential (PET-OMat) gave DFT its first guess, and found no other low minimum by pushing the atoms around this pair, leaving aside any in which it goes back."]}, "run_times": {"this_property": ["The learned potential PET-OMat, relaxations of a supercell with an antisite pair (64 atoms, 1 defect position): 27 s on 16 vCPUs (AMD EPYC).", "r²SCAN+rVV10 relaxation in a fixed cell, 2 runs (64 atoms, 4 k-points): 27 s (3 steps) and 34 s (4 steps) on 16 vCPUs (AMD EPYC).", "r²SCAN+rVV10 single point, 3 runs (64 atoms): from 39 s (4 k-points, spin-polarised) to 1.8 min (3×3×3 k-mesh) on 16 vCPUs (AMD EPYC), summing to 3.1 min.", "r²SCAN+rVV10 single point, 2 runs (8 atoms): 4 s (32 k-points) and 9 s (6×6×6 k-mesh) on 4 vCPUs.", "Together these used 74 vCPU-minutes.", "Its runs, timed or not, include those on the perfect crystal."]}}